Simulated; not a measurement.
{"title": "Selective deposition: a molecule's loss from a full layer of nPrCOOH [butanoic acid] on bare W(110), by heat", "notation": "A star marks what is bound to the surface. Where an atom or a bond is called the face's, it may be the layer's.", "scope": "Only a few sorts of loss were searched, and “the by-product” is whatever leaves the layer. The molecule's going back as it came isn't among them. What a scission leaves on the metal wasn't followed further. No other isomer of what leaves was searched.", "series": [{"series": "Selective deposition: a molecule's loss from a layer of nPrCOOH [butanoic acid] on each surface, by heat", "what_changes": "the surface"}, {"series": "Selective deposition: a molecule's loss from a layer of each inhibitor on bare W(110), by heat", "what_changes": "the inhibitor"}], "method": {"slab": "The slab was cut from the bulk crystal, with 4 atomic layers. The lowest 2 are held at the bulk's places. Its pattern was then repeated in a wider cell. It carries a layer of C₄H₇O and O from nPrCOOH, held by C–W and O–W bonds (nPrCOOH → C₄H₇O* + O* + ½ H₂), with 6 in the cell, or 4.0 per nm². Learned potentials proposed that packing, and it's full by our own criterion. For each sort of loss up to three molecules were tried, from the half that the potential finds better held (or the nearest pairs, for a disulfide), and the easiest is given. A weaker one may go sooner, and the last ones later. For this record DFT relaxed all but the 42 held atoms of the slab's 162 (W₈₄C₂₄H₄₂O₁₂), in a periodic cell of 12.94 by 12.94 Å at 118° (1.48 nm²) that is 27.5 Å high.", "dft": "Plane-wave PAW DFT, with a cutoff of 540 eV (around which the plane waves fade out), a 2×2 mesh of k-points shifted from Γ by 0.5 and 0.5 of a step, Gaussian smearing of 0.2 eV and a dipole correction. Structures were converged on r²SCAN+rVV10's own forces, to 0.03 eV/Å unless a doubt says otherwise, by our optimiser, in which a learned potential only chooses the next point. Each energy is then a single point with a search for lower electronic states, magnetic ones included. The values in optB88-vdW, rev-vdW-DF2 and RPBE are such single points on r²SCAN+rVV10's structures, and not those methods' own minima or saddles. RPBE has no dispersion term, so can put a state that dispersion binds, as it does a large adsorbed molecule, far too high.", "search_for_reactions": "The sorts of reaction were chosen by rule, from the molecule's groups and the face's sites. Each was searched with the potential PET-MAD (PET-MAD-S 1.6, learned from r²SCAN without spin), with D3(BJ) added, from many conformers at a few sites of each kind, by climbing from half-made bonds and by driving them. DFT followed the likeliest paths of the likeliest sorts, going by their tops and by how firmly their products are held. A product is its own path's, and a lower one may lie at another site. A saddle has a negative curvature in DFT, and was followed down on both sides. No barrier was searched for between the layer and a path's own start. A lower path, or another reaction altogether, may exist.", "warnings": "The optimiser's points go through the program's interface for dynamics, which can warn of a trajectory's energy whenever the search jumps to an unrelated structure. A real change of electronic state at a given structure shows against its single point, and is then listed as a doubt.", "states": "All of these are r²SCAN+rVV10's, unless a key names another method. An atom's number is its place in the cell, and a bonded neighbour is any atom within about 1.3 times the sum of the covalent radii, which at a saddle can be a mere contact. Energies count from the surface before the step, with any arriving gas far away. An imaginary wavenumber is from DFT's curvature along a direction that the optimiser's model gave, so its size is a lower limit. The dipole is the whole cell's, and is positive where its positive end is on top. Lists of vibrations hold the other atoms still, and so can give a smaller imaginary one. Positions are those of the molecule and the atoms that hold it, with the vacuum along +z."}, "known_errors": ["This method's transition states missed our check against measurements: r²SCAN+rVV10 put 18 of 19, mostly of small molecules on silicon and metals, lower against the gas than experiments do, and was off by 0.38 eV on average (76% of their mean size, or 3.7 decades in a rate at 250 °C), and rev-vdW-DF2 by 0.30 eV (59%). A second check judged r²SCAN+rVV10's mean errors by pass marks that we fixed beforehand. Its measurements are mostly of small molecules, and its desorptions mostly of weakly bound ones, near 200 K. The 55 free-energy barriers to desorption from metals were 22% off, mostly too high, which passes, but is no better than guessing one value for all (rev-vdW-DF2 was 30% off, mostly too low, and misses). Without Au and Ag r²SCAN+rVV10's error is 32%, which would miss. The 31 on bare oxides and graphite were 18% off, which passes (rev-vdW-DF2 was 29% off, and misses). The 20 prefactors of desorption were 1.5 decades off, mostly too high, which only just passes, but is no better than guessing one value for all. The 16 free-energy barriers to a first reaction on metals were 26% off, mostly too low, which misses (rev-vdW-DF2 was 26% off, mostly too low, and misses). The 14 free-energy barriers to a layer's decomposition on metals were 51% off, mostly too high, which misses, and is no better than guessing one value for all (rev-vdW-DF2 was 50% off, and misses). The worst was four times too high, in a perfect layer that left its fragments no free site, and 3 more layers gave no value. The 10 chances that a precursor reacts at a collision were 4.2 decades off, too high in 8, which misses, and is no better than guessing one value for all (rev-vdW-DF2 was 4.0 decades off, too high in 8, and misses). About half of those references are our estimates from the dose that saturates a face, whereas the calculation is for its best site. The 12 chances that H₂ or CH₄ reacts at a collision with a metal were 1.6 decades off, too high in 12, which passes (rev-vdW-DF2 was 1.0 decades off, too high in 10, and passes). The 43 full layers' densities were 27% off, which misses. On metals the outcome was right for 42 of 43 molecules that react on heating, and 18 of 27 that leave whole, which misses. Another 5 of its slowest cases hadn't ended. No rate was checked for a precursor of Mo, Ru or Hf, on a native oxide, or for any precursor on a layer.", "Outside the rates, energies are electronic ones, extrapolated to no smearing, with no zero-point, thermal or entropy terms and no spin–orbit coupling. They hold for this slab and coverage, and the slab's size wasn't varied for this case.", "The layer is one small, perfect patch, and its neighbours' rearranging adds noise to every energy. A molecule beside a gap, a step or an earlier loss may go much sooner. One that has made further bonds to the face or to its neighbours, which this layer leaves out, may go much later.", "These are calculated steps on ideal slabs, and no forecast of whether or where a film grows, even where the methods agree. A rule that we built on such steps called 22 of 50 published cases of selective deposition rightly (44%), where always saying “no selectivity” gets 25."], "doubts": ["An acid's layer on a metal may also decompose by C–O or C–H scission, which wasn't searched, and so may go far sooner than this.", "Some of these results are doubtful; see the notes after them."], "reactions": [{"sort": "C–C scission", "equation": "C₄H₇O* → C₃H₇* + CO*", "reacting_bonds": {"where_the_path's_search_began": "with the C brought to a W atom bonded to one C, two O and ten W, for the second molecule that was tried", "bonds_to_break": ["C88–C87"], "pairs_that_the_search_drew_together": ["C87–W71"]}, "outcome": "One saddle was found on the path.", "values": [{"quantity": "energy of the highest saddle, from the surface before it", "eV": {"r²SCAN+rVV10": 1.83, "optB88-vdW": 1.76, "rev-vdW-DF2": 1.75, "RPBE": 1.95}, "agreement": "The slab's 3 methods with dispersion agree on the sign, and span 0.08 eV, or 4% of r²SCAN+rVV10's value. RPBE, without dispersion, has the same sign as r²SCAN+rVV10."}, {"quantity": "reaction energy with all the products on the surface, from the surface before it", "eV": {"r²SCAN+rVV10": 1.71, "optB88-vdW": 1.65, "rev-vdW-DF2": 1.65, "RPBE": 1.86}, "agreement": "The slab's 3 methods with dispersion agree on the sign, and span 0.06 eV, or 4% of r²SCAN+rVV10's value. RPBE, without dispersion, has the same sign as r²SCAN+rVV10."}], "states": [{"state": "the path's start", "is": "a minimum", "energy_eV": 0.03, "lengths_Å": {"C88–C87": 1.51, "C87–W71": 3.26}, "other_bonds_since_the_reactants": "W75–O89 parted"}, {"state": "the saddle", "is": "a saddle", "energy_eV": 1.83, "lengths_Å": {"C88–C87": 2.18, "C87–W71": 2.41}, "imaginary_wavenumber_per_cm": 258, "bonded_neighbours_Å": {"W71": "O149 2.07, O154 2.14, C88 2.16, C87 2.41, 8 W at 2.80 to 3.23", "C87": "H96 1.09, H95 1.09, C86 1.51, W71 2.41", "C88": "O89 1.35, W75 2.03, W71 2.16, W72 2.19, W76 2.53"}, "bader_charges_e": {"W71": 1.13, "C87": -0.21, "C88": -0.2}, "work_function_eV": 4.01, "dipole_e_Å": 0.85, "other_bonds_since_the_reactants": "W76–C88 formed, and W75–O89 parted"}, {"state": "the path's end", "is": "a minimum", "energy_eV": 1.71, "lengths_Å": {"C88–C87": 2.54, "C87–W71": 2.27}, "bonded_neighbours_Å": {"W71": "O149 2.07, O154 2.14, C88 2.18, C87 2.27, 8 W at 2.82 to 3.24", "C87": "H96 1.09, H95 1.09, C86 1.52, W71 2.27", "C88": "O89 1.37, W75 2.00, W72 2.09, W71 2.18, W76 2.32"}, "bader_charges_e": {"W71": 1.25, "C87": -0.23, "C88": -0.43}, "work_function_eV": 4.16, "dipole_e_Å": 0.73, "other_bonds_since_the_reactants": "W76–C88 formed, and W75–O89 parted"}], "vibrations_at_its_top": {"method": "r²SCAN+rVV10, harmonic, with imaginary wavenumbers written as negative", "moving_atoms": "C2H2W", "zero_point_energy_less_the_reactants_eV": -0.05, "wavenumbers_per_cm": [3142, 3032, 1457, 1163, 1081, 947, 788, 757, 523, 475, 397, 170, 157, 145, -212]}, "positions_Å": {"the saddle": "W71 1.93 9.31 13.19; W72 1.50 12.06 12.75; W75 4.69 10.26 12.65; W76 4.16 13.04 12.62; C86 1.14 10.73 16.10; C87 2.30 9.99 15.47; C88 3.14 11.02 13.75; O89 3.01 12.25 14.27; H95 3.25 10.41 15.80; H96 2.32 8.94 15.74", "the path's end": "W71 1.94 9.35 13.27; W72 1.44 12.12 12.79; W75 4.75 10.23 12.67; W76 4.16 13.04 12.60; C86 1.01 10.68 16.10; C87 2.15 9.92 15.46; C88 3.16 11.14 13.48; O89 3.04 12.26 14.25; H95 3.10 10.42 15.68; H96 2.22 8.92 15.90"}}], "rates": {"about": "Rates are by transition-state theory, from each named method's energies on r²SCAN+rVV10's structures, with a value for each temperature. The spread is the range of the methods' logarithms. rev-vdW-DF2 and optB88-vdW are close kin, so their agreement shows little. Gases are ideal, with their translation, rigid rotation, symmetry number and spin. Calculated vibrations are r²SCAN+rVV10's harmonic ones, of the whole molecule and of the surface's light atoms that it engages. A small imaginary one counts as real, and any under 50 cm⁻¹ is raised to that. Estimated vibrations come from a rule of ours, which turns a gas's rigid motions into soft vibrations and is fitted to calculated ones, so their prefactors are only typical ones. On 919 calculated states, most of them outside that fit, it misses the free energy's thermal part by 12% on average (about 13-fold in a rate at 280 °C), and by far more with bulky ligands, so it's shifted to match a like calculated state where there is one. “At once” marks a constant over kT/h, about 10¹³ s⁻¹, where this theory fails and no spread is given. A reaction's rate is how fast an unreacted site is converted for good, if that were its only reaction. A product can fall back until its by-product leaves, or until a further step uses it up, which is assumed to take a second. Only the time that a site spends unreacted is counted, so a rate can exceed that step's. Tunnelling, other conformers and a weakly bound molecule's free gliding are left out, so the spread isn't the whole error. These are single steps on an ideal face, and not rates of growth.", "celsius": [150, 250, 350, 450], "reactions": [{"equation": "C₄H₇O* → C₃H₇* + CO*", "note": "By r²SCAN+rVV10 at 150 °C its product mostly falls back, so its rate rests on the assumed further step, and would be higher if that is quicker, as when its parts move apart on the metal or one of them desorbs.", "vibrations": "calculated and estimated", "over_its_transition_state": {"log10_prefactor_per_second_at_250_C": 13.1, "arrhenius_activation_energy_eV_at_250_C": {"r²SCAN+rVV10": 1.8, "rev-vdW-DF2": 1.73, "optB88-vdW": 1.73}, "log10_rate_constant_per_second": {"r²SCAN+rVV10": [-8.3, -4.2, -1.5, 0.6], "rev-vdW-DF2": [-7.4, -3.5, -0.8, 1.1], "optB88-vdW": [-7.5, -3.6, -0.9, 1.1], "spread": [0.9, 0.7, 0.7, 0.5]}}, "log10_reverse_rate_constant_per_second": {"r²SCAN+rVV10": [11.6, 11.9, 12.2, 12.4], "rev-vdW-DF2": [11.8, 12.1, 12.3, 12.5], "optB88-vdW": [11.6, 12.0, 12.2, 12.4], "spread": [0.2, 0.2, 0.1, 0.1]}, "log10_rate_of_first_reaching_its_product_per_site_per_second": {"r²SCAN+rVV10": [-8.3, -4.2, -1.5, 0.6], "rev-vdW-DF2": [-7.4, -3.5, -0.8, 1.1], "optB88-vdW": [-7.5, -3.6, -0.9, 1.1], "spread": [0.9, 0.7, 0.7, 0.5]}, "log10_rate_per_site_per_second": {"r²SCAN+rVV10": [-19.9, -16.2, -13.7, -11.8], "rev-vdW-DF2": [-19.2, -15.6, -13.2, -11.4], "optB88-vdW": [-19.1, -15.5, -13.1, -11.3], "spread": [0.8, 0.7, 0.6, 0.5]}}]}, "notes_on_the_results": {"doubts": ["In C₄H₇O* → C₃H₇* + CO* nothing was followed to the gas. Its products lie where the path ended, which may be far above their lowest places. So the molecule may decompose nearly as fast as it crosses that top."]}, "run_times": ["r²SCAN+rVV10 relaxation, with the learned potential PET-MAD choosing the steps, 2 runs (162 atoms): 232 to 307 s each on 16 vCPUs (AMD EPYC).", "r²SCAN+rVV10 single point, with a search for lower electronic states, 5 runs (162 atoms): 1,044 to 1,360 s each on 16 vCPUs (AMD EPYC).", "search for the step's paths with the learned potential PET-MAD and D3(BJ) (162 atoms): 3,690 s on 32 vCPUs (AMD EPYC).", "r²SCAN+rVV10 search for saddles and their ends in the DFT code, with the learned potential PET-MAD choosing the steps (162 atoms): 6,633 s on 16 vCPUs (Intel Xeon).", "rev-vdW-DF2 single point, with a search for lower electronic states (162 atoms): 2,133 s on 16 vCPUs (Intel Xeon).", "optB88-vdW single point, with a search for lower electronic states (162 atoms): 682 s on 16 vCPUs (AMD EPYC).", "RPBE single point, with a search for lower electronic states (162 atoms): 592 s on 16 vCPUs (AMD EPYC).", "rev-vdW-DF2 single points on 2 structures in the DFT code, with a search for lower electronic states (162 atoms): 1,596 s on 16 vCPUs (AMD EPYC).", "optB88-vdW single points on 2 structures in the DFT code, with a search for lower electronic states (162 atoms): 1,069 s on 16 vCPUs (AMD EPYC).", "RPBE single points on 2 structures in the DFT code, with a search for lower electronic states (162 atoms): 1,024 s on 16 vCPUs (AMD EPYC).", "r²SCAN+rVV10 force constants by finite differences in the DFT code, 2 runs (162 atoms): 1,994 to 2,194 s each on 16 vCPUs (AMD EPYC, Intel Xeon)."]}